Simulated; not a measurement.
{"formula": "NaTh2P3", "space_group": "Immm", "property": "refractive index and optical absorption", "method": {"name": "r²SCAN+rVV10 by independent particles, moved to HSE06's gap, without excitons, local fields, phonons or spin–orbit coupling", "program": "dft", "known_error": "In our tests on 54 crystals with direct gaps over 1.2 eV, it missed the refractive index measured below the gap by 3% on average, while Abbe numbers were about a quarter too high, and absorption near the edge was often only half the measured."}, "notes": ["Coordinates of k are in the reciprocal axes of the conventional cell."], "caution": "The crystal's structure or ground state is in some doubt; see the notes after the results.", "structure": {"cell": {"a": 4.205, "b": 5.766, "c": 12.774}, "sites": [["Na", "2a", 0, 0, 0], ["Th", "4i", 0, 0, 0.3383], ["P", "2d", 0.5, 0, 0.5], ["P", "4j", 0.5, 0, 0.1853]], "relaxed_in": "r²SCAN+rVV10", "starting_structure": "a calculated one from the Alexandria database"}, "values": {"refractive_index_at_long_wavelengths": 3.44, "electronic_permittivity": 11.9, "refractive_index_at_589_nm": 3.82, "refractive_index_at_589_nm_by_polarisation": {"along a": 3.54, "along b": 4.15, "along c": 3.74}, "birefringence_at_long_wavelengths": 0.241, "birefringence_at_589_nm": 0.61, "abbe_number": null, "onset_of_direct_absorption_at_1_per_μm_eV": 1.16, "onset_above_band_gap_eV": 0.39, "onset_of_direct_absorption_at_10_per_μm_eV": 1.67, "direct_absorption_at_589_nm_per_μm": 27, "efficiency_of_an_ideal_solar_cell_0.5_μm_thick_by_direct_absorption_percent": 18.6}, "ground_state": {"method": "r²SCAN+rVV10", "program": "dft", "energy_above_hull_meV_per_atom": 35, "magnetic_order": "none"}, "notes_on_the_results": {"notes": ["Every transition is moved up by 0.19 eV, which makes the least direct gap 0.82 eV, as in HSE06. The band gap in HSE06 is 0.77 eV, and without phonons nothing is absorbed between the two.", "The transition across r²SCAN+rVV10's least direct gap, at the zone-boundary point k = (0, 0, 1), is forbidden or nearly so: its Kane energy 2|p|²/m is under 0.01 eV. The first transition at that point whose mean Kane energy is 1 eV or more lies 0.29 eV higher.", "Direct absorption that is under 1 per μm, but can still matter in a thick piece, begins at the least direct gap of 0.82 eV.", "Some polarisation reaches 1 per μm at 1.11 eV, and at 1.60 eV all of them do, a spread of 0.48 eV. By axis, it is first reached at 1.11 eV along a, 1.60 eV along b and 1.27 eV along c.", "Up to 8 eV, the mean ε₂, smoothed by 0.1 eV, has peaks of 13 at 2.7 eV and 8.2 at 6.8 eV.", "Light of 589 nm lies above the direct gap, so the index there is the real part of a complex one, which we haven't tested and which can change fast with the wavelength. The mean index doesn't rise from 656 nm to 486, where it is 3.83 and 3.75, so it has no Abbe number.", "Sunlight (AM1.5G) offers 56.2 mA/cm² above the band gap of 0.77 eV, of which a film 500 nm thick on a mirror, with no reflection at its front, absorbs 41.6 by direct transitions. With only the radiative loss of a perfect absorber with that gap, a film's efficiency would be 18.6%.", "The onsets share the error of HSE06's gap. In our tests on 27 semiconductors to which it gave under 1 eV, HSE06 missed the measured gap by 0.2 eV on average.", "The remaining notes are on the crystal's structure and ground state.", "At its size, the gap in r²SCAN+rVV10 is typically 20 to 40% too narrow, by our tests, and can be under half the real one."]}, "run_times": {"this_property": ["HSE06 single point with band energies (6 atoms, 135 k-points, bands at 9 k-points): 12 s on 16 vCPUs (Intel Xeon).", "r²SCAN+rVV10 single point with independent-particle optics (6 atoms, 192 k-points, 96-point k-mesh for the optics, 77 bands, k·p interpolation between the k-points): 59 s on 4 vCPUs (Intel Xeon).", "r²SCAN+rVV10 single point with independent-particle optics (6 atoms, 192 k-points, 1 k-point for the optics, 34 empty bands): 24 s on 4 vCPUs (Intel Xeon).", "Together these used 8.7 vCPU-minutes."]}}